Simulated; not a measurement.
{"formula": "Cs2BaV2O7", "space_group": "R-3m", "property": "effective masses", "method": {"name": "r²SCAN without spin–orbit coupling or phonons, as the bare bands' conductivity masses, averaged over each edge's carriers at 300 K", "program": "The DFT code and BoltzTraP2 26.3.1"}, "notes": ["A carrier's mass is the harmonic mean over directions.", "The distance to the next band is the least at one k-point, among the states within 0.1 eV of the edge.", "Values are capped at 50 mₑ. A heavier mass is only rough, and the interpolation's noise can make it far too light.", "Coordinates of k are in the reciprocal axes of the conventional cell.", "The remaining notes are on the crystal's structure and ground state.", "In a chromate or an alkali metal's vanadate, the gap in r²SCAN can be too wide, as four were by 15 to 23% in our tests."], "caution": "Some of these results are doubtful; see the notes after them.", "structure": {"cell": {"a": 6.57, "c": 22.858}, "sites": [["Cs", "6c", 0, 0, 0.259], ["Ba", "3a", 0, 0, 0], ["V", "6c", 0, 0, 0.4218], ["O", "3b", 0, 0, 0.5], ["O", "18h", 0.1395, 0.8605, 0.6031]], "relaxed_in": "r²SCAN", "starting_structure": "a calculated one from the Alexandria database"}, "values": {"electron_mass_mₑ": 3.4, "electron_masses_by_direction_mₑ": {"in the ab plane": 4.0, "along c": 2.7}, "electron_density_of_states_mass_mₑ": 5.8, "effective_density_of_conduction_states_at_300_K_per_cm3": 3.5e+20, "conduction_bottom_at": "zone-boundary point k = (0, 0.5, 1)", "distance_to_the_next_conduction_band_eV": 0.0, "hole_mass_mₑ": 9.0, "hole_masses_by_direction_mₑ": {"in the ab plane": 6.4, "along c": "over 50"}, "hole_density_of_states_mass_mₑ": 9.4, "effective_density_of_valence_states_at_300_K_per_cm3": 7.2e+20, "valence_top_at": "Γ", "distance_to_the_next_valence_band_eV": 0.0}, "ground_state": {"method": "r²SCAN", "program": "dft", "energy_above_hull_meV_per_atom": 45, "magnetic_order": "none"}, "notes_on_the_results": {"notes": ["Holes, whose edge lies at Γ: 6.39 mₑ in the ab plane and 54 along c, with a harmonic mean of 9.05. Their density-of-states mass, with all bands and valleys, is 9.38 mₑ. At the edge's own wavevector, the next band lies 0.13 eV lower. Among the states within 0.1 eV of the edge, that vertical distance falls to zero."], "on_the_method": {"known_error": "We have no test on bands as narrow as its electrons' and holes', whose masses depend strongly on the functional, and whose real carriers often hop as small polarons."}}, "run_times": {"this_property": ["r²SCAN single point with band energies, 2 runs (12 atoms, 36 k-points): 12 s (bands at 28 k-points) and 19 s (bands at 21 k-points) on 4 vCPUs (Intel Xeon).", "r²SCAN single point with band energies, 3 runs (12 atoms, 36 k-points): from 15 s to 36 s (both of those: bands at 320 k-points) on 16 vCPUs (Intel Xeon), summing to 76 s.", "BoltzTraP2, band interpolation and Boltzmann transport (12 atoms, 8 bands, 187 irreducible k-points): 7 s on 4 vCPUs (AMD EPYC).", "Together these used 23 vCPU-minutes."]}}